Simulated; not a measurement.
{"formula": "KSb4F13", "space_group": "I-4", "property": "phonon spectrum", "method": {"name": "harmonic phonons by finite displacements in r²SCAN", "program": "The DFT code for the forces and phonopy 4.13 for the interpolation, with our own scripts for the force constants and sums", "known_error": "In our tests of r²SCAN on insulators without moments, the highest optical frequency at Γ, without any longitudinal shift, was typically 1.3% from the measured one (91 crystals) and the entropy at 298 K 1.2% (62), with nine in ten within about 6 and 4%, but one soft polar mode was 30% too low."}, "notes": ["The force constants are from frozen waves at 4 distinct wavevectors, on a superlattice that is at least 12 Å across.", "The LO–TO splitting is from Born charges and ε∞ found by perturbation theory with r²SCAN.", "The optical frequencies at Γ are without the shift of the longitudinal modes.", "The sums over the modes are given whether or not the crystal survives to each temperature, and leave out anharmonicity and thermal expansion.", "An instability between the calculated wavevectors could be missed, as could a weak one to a uniform strain.", "The Debye temperature is that of a Debye spectrum with the same mean frequency, and can lie far from the usual one, which rests on the sound waves.", "The dispersion's lines are in the reciprocal axes of the conventional cell, and run from Γ up to the wave that doubles the primitive cell. A point with * is interpolated, which is least sure for the lowest branches, and can make a real mode imaginary. At ζ = 0 the longitudinal modes have their shift for that direction.", "Wavevectors q are in the reciprocal axes of the conventional cell. After ≡ comes the shortest equivalent one.", "The values leave out spin–orbit coupling.", "The remaining notes are on the crystal's structure and ground state.", "The gap of a halide in r²SCAN is typically 25 to 35% too narrow, by our tests."], "values": {"has_imaginary_modes": false, "highest_frequency_cm-1": 583, "optical_frequencies_at_gamma_cm-1": [53, 54, 54, 60, 69, 69, 82, 88, 96, 97, 97, 111, 115, 120, 120, 133, 133, 138, 141, 150, 154, 154, 164, 182, 182, 184, 192, 231, 238, 238, 242, 249, 249, 257, 258, 264, 288, 288, 310, 458, 458, 459, 478, 486, 488, 495, 495, 532, 551, 551, 578], "highest_longitudinal_frequency_at_gamma_cm-1": 583, "frequencies_at_zone_boundary_cm-1": {"q = (1/2, 1/2, 0)": [25, 34, 35, 43, 58, 64, 66, 74, 76, 81, 84, 85, 89, 105, 106, 115, 120, 126, 133, 139, 140, 144, 145, 156, 163, 167, 168, 177, 189, 204, 237, 237, 242, 247, 253, 255, 262, 264, 276, 296, 298, 305, 449, 465, 472, 476, 482, 497, 503, 517, 544, 545, 574, 582], "q = (1/2, 0, 1/2)": [36, 38, 45, 50, 50, 61, 66, 67, 76, 81, 87, 90, 97, 107, 107, 115, 118, 120, 124, 130, 134, 135, 146, 148, 159, 169, 170, 182, 186, 208, 234, 236, 241, 244, 256, 259, 266, 268, 287, 291, 298, 306, 455, 457, 462, 475, 485, 494, 503, 518, 540, 559, 567, 576], "q = (0, 0, 1) ≡ (1, 0, 0)": [38, 38, 42, 52, 52, 68, 68, 68, 70, 82, 93, 95, 99, 99, 102, 106, 106, 119, 133, 133, 146, 149, 149, 150, 153, 167, 175, 187, 190, 190, 239, 239, 241, 248, 249, 260, 263, 263, 290, 290, 304, 306, 451, 451, 466, 472, 494, 494, 512, 517, 550, 554, 574, 574]}, "dispersion_cm-1": {"(ζ, 0, 0)": {"ζ = 0": [0, 0, 0, 53, 54, 60, 64, 69, 76, 82, 87, 96, 97, 100, 111, 115, 120, 127, 133, 133, 138, 141, 150, 154, 164, 166, 182, 184, 192, 198, 231, 238, 242, 243, 249, 257, 258, 264, 275, 288, 299, 310, 458, 459, 478, 486, 488, 489, 495, 510, 532, 551, 578, 581], "ζ = 1/2*": [26, 30, 39, 45, 58, 59, 63, 74, 76, 82, 83, 90, 94, 98, 109, 114, 117, 121, 134, 137, 139, 143, 146, 151, 160, 170, 176, 184, 189, 193, 236, 238, 242, 247, 252, 256, 263, 265, 281, 286, 301, 308, 454, 457, 472, 473, 489, 494, 507, 514, 541, 552, 575, 578], "ζ = 1": [38, 38, 42, 52, 52, 68, 68, 68, 70, 82, 93, 95, 99, 99, 102, 106, 106, 119, 133, 133, 146, 149, 149, 150, 153, 167, 175, 187, 190, 190, 239, 239, 241, 248, 249, 260, 263, 263, 290, 290, 304, 306, 451, 451, 466, 472, 494, 494, 512, 517, 550, 554, 574, 574]}, "(ζ, ζ, 0)": {"ζ = 0": [0, 0, 0, 53, 54, 60, 64, 69, 76, 82, 87, 96, 97, 100, 111, 115, 120, 127, 133, 133, 138, 141, 150, 154, 164, 166, 182, 184, 192, 198, 231, 238, 242, 243, 249, 257, 258, 264, 275, 288, 299, 310, 458, 459, 478, 486, 488, 489, 495, 510, 532, 551, 578, 581], "ζ = 1/4*": [16, 20, 32, 47, 52, 63, 68, 69, 78, 84, 85, 89, 92, 103, 109, 116, 120, 125, 134, 136, 139, 143, 147, 156, 161, 165, 175, 184, 189, 201, 235, 237, 242, 245, 249, 257, 261, 263, 276, 290, 299, 309, 453, 464, 474, 479, 483, 496, 498, 514, 536, 550, 576, 582], "ζ = 1/2": [25, 34, 35, 43, 58, 64, 66, 74, 76, 81, 84, 85, 89, 105, 106, 115, 120, 126, 133, 139, 140, 144, 145, 156, 163, 167, 168, 177, 189, 204, 237, 237, 242, 247, 253, 255, 262, 264, 276, 296, 298, 305, 449, 465, 472, 476, 482, 497, 503, 517, 544, 545, 574, 582]}, "(0, 0, ζ)": {"ζ = 0": [0, 0, 0, 54, 54, 60, 69, 69, 74, 87, 88, 96, 97, 97, 115, 120, 120, 122, 133, 133, 140, 141, 150, 154, 154, 167, 182, 182, 192, 230, 238, 238, 242, 249, 249, 254, 257, 258, 264, 288, 288, 310, 458, 458, 460, 478, 486, 495, 495, 532, 551, 551, 551, 583], "ζ = 1/2*": [33, 33, 43, 43, 56, 61, 65, 68, 68, 80, 94, 98, 98, 106, 111, 111, 111, 125, 125, 127, 129, 140, 151, 151, 154, 163, 180, 180, 184, 206, 238, 238, 238, 244, 259, 259, 264, 264, 288, 294, 294, 307, 455, 455, 463, 480, 488, 490, 490, 525, 544, 564, 564, 574], "ζ = 1": [38, 38, 42, 52, 52, 68, 68, 68, 70, 82, 93, 95, 99, 99, 102, 106, 106, 119, 133, 133, 146, 149, 149, 150, 153, 167, 175, 187, 190, 190, 239, 239, 241, 248, 249, 260, 263, 263, 290, 290, 304, 306, 451, 451, 466, 472, 494, 494, 512, 517, 550, 554, 574, 574]}}, "density_of_states": {"bin_width_cm-1": 40, "percent_of_modes": [5, 13, 14, 14, 9, 5, 11, 7, 0, 0, 0, 7, 7, 4, 4]}, "mean_frequency_cm-1": 233, "mean_frequency_by_element_cm-1": {"K": 108, "Sb": 150, "F": 268}, "debye_temperature_of_the_mean_frequency_K": 447, "widest_gap_cm-1": 139, "branch_groups": [{"branches": 42, "range_cm-1": [0, 310], "kinetic_energy_percent": {"F": 68, "Sb": 25}}, {"branches": 12, "range_cm-1": [449, 583], "kinetic_energy_percent": {"F": 88, "Sb": 12}}], "zero_point_energy_meV_per_atom": 43.3, "vibrational_free_energy_meV_per_atom": {"50 K": 43, "100 K": 38, "200 K": 20, "298 K": -7, "600 K": -131, "1000 K": -354}, "vibrational_entropy_J_per_K_mol_atoms": {"50 K": 4.4, "100 K": 11.4, "200 K": 22.7, "298 K": 30.9, "600 K": 47.0, "1000 K": 59.5}, "isochoric_heat_capacity_J_per_K_mol_atoms": {"50 K": 7.0, "100 K": 13.2, "200 K": 19.2, "298 K": 21.8, "600 K": 24.0, "1000 K": 24.6}, "isochoric_specific_heat_at_298_K_J_per_g_K": 0.507, "mean_on_site_force_constant_N_per_m": {"K": 33, "Sb": 324, "F": 110}, "rms_displacement_along_one_axis_at_298_K_Å": {"K": 0.188, "Sb": 0.136, "F": 0.165}, "rms_displacement_along_one_axis_at_0_K_Å": {"K": 0.071, "Sb": 0.043, "F": 0.073}, "rms_displacement_by_axis_at_298_K_Å": {"K": {"c": 0.14, "perpendicular to c": 0.208}, "Sb": {"c": 0.142, "perpendicular to c": 0.133}, "F": {"c": 0.167, "perpendicular to c": 0.164}}}, "structure": {"cell": {"a": 9.551, "c": 6.371}, "sites": [["K", "2a", 0, 0, 0], ["Sb", "8g", 0.0241, 0.2979, 0.497], ["F", "2c", 0, 0.5, 0.25], ["F", "8g", 0.0709, 0.8501, 0.6633], ["F", "8g", 0.0846, 0.3675, 0.9032], ["F", "8g", 0.0959, 0.7701, 0.2713]], "relaxed_in": "r²SCAN", "starting_structure": "a calculated one from the Materials Project"}, "ground_state": {"method": "r²SCAN", "program": "dft", "energy_above_hull_meV_per_atom": 0, "magnetic_order": "none"}, "notes_on_the_results": {"notes": ["The zone's boundary is listed only where a wave doubles the cell. The softest mode there has 67% of its kinetic energy on Sb and 28% on F. F moves furthest."]}, "run_times": {"this_property": ["r²SCAN single point, 29 runs (18 atoms, 32 k-points): 14 to 21 s each on 4 vCPUs (AMD EPYC), summing to 8.4 min.", "r²SCAN single point, 95 runs (36 atoms, 16 k-points): 10 to 15 s each on 16 vCPUs (AMD EPYC), summing to 19 min.", "r²SCAN DFPT permittivity and Born charges with their ground state (18 atoms, 32 k-points, further k-points of its own for the field's response): 13 s on 16 vCPUs (AMD EPYC).", "phonopy, phonon spectrum and thermal properties from given force constants (18 atoms): 7 s on 4 vCPUs (AMD EPYC).", "phonopy, phonon density of states from given force constants (18 atoms): 5 s on 4 vCPUs (AMD EPYC).", "phonopy, phonon dispersion from given force constants (18 atoms): 2 s on 4 vCPUs (AMD EPYC).", "Together these used 5.7 vCPU-hours."]}}